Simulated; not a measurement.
{"title": "Pb in place of Si, by its depth in H-covered Si(001)-2×1", "sort": "surface segregation", "process": "epitaxy on Si from the vapour, or its doping, pretreatment or contamination", "equation": "Pb (deep) + Si (shallow) → Pb (shallow) + Si (deep)", "surface": "H-covered Si(001)-2×1: rows of dimers, eight to a cell. Each dangling bond bears H.", "series": [{"series": "surface segregation, as the dopant changes (crystal: Si; face: (001)-2×1; cover: H)", "what_changes": "the dopant", "here": "Pb"}, {"series": "surface segregation, as the cover changes (dopant: Pb; crystal: Si; face: (001)-2×1)", "what_changes": "the cover", "here": "H"}, {"series": "surface segregation, as the crystal changes (dopant: Pb; face: (001)-2×1; cover: H)", "what_changes": "the crystal", "here": "Si"}, {"series": "surface segregation, as the face changes (dopant: Pb; crystal: Si; cover: H)", "what_changes": "the face", "here": "(001)-2×1"}, {"series": "surface segregation, as the strain changes (dopant: Pb; crystal: Si; face: (001)-2×1; cover: H)", "what_changes": "the strain", "here": "none"}], "method": {"slab": "The slab has 14 atomic layers, and was built at the bulk's r²SCAN+rVV10 lattice constants. Its lowest two layers are held, as is the underside's ending of H. The top's reconstruction and cover were chosen, and weren't tested against others. The dopant was relaxed from the lattice's sites. No other form, such as an interstitial, was searched for. For this record DFT relaxed all but the 64 held atoms of the slab's 272 (PbSi₂₂₃H₄₈), in a periodic cell of 15.37 by 15.37 Å at 90° (2.36 nm²) that is 32.5 Å high. Any DFT that went into making the slab beforehand, as for its lattice constants, was done in our DFT code, another plane-wave PAW code.", "dft": "Plane-wave PAW DFT in VASP 6.6.1, with a cutoff of 500 eV, the single k-point (0.25, 0.25), Gaussian smearing of 0.02 eV and a dipole correction. The PAW datasets are VASP's H_GW, Pb_d_GW and Si, whose projectors are applied in real space on slabs. Structures were converged on r²SCAN+rVV10's own forces, to 0.03 eV/Å unless a doubt says otherwise, by our optimiser, in which a learned potential only chooses the next point. Each energy is then a single point from a fresh start, with its total moment held at a whole number. Where a closed shell on a slab had orbitals that polarise easily, or a narrow gap, a start with opposed moments was tried too, and a triplet if that won, if the gap was narrow or, in r²SCAN+rVV10, if one atom had filled and empty levels close together. A molecule with a small gap was tried at other total moments. Other methods began from r²SCAN+rVV10's moments, and on a slab kept an open shell's total. The lowest state is given, and that search can miss a lower one. The values in HSE06-D3(BJ), rev-vdW-DF2 and RPBE are such single points on r²SCAN+rVV10's structures, and not those methods' own minima or saddles. RPBE has no dispersion term, so can put a state that dispersion binds, as it does a large adsorbed molecule, far too high. Short launches in RPBE start each run, seed its spins, and print the charges of r²SCAN+rVV10's orbitals, which they then hold still. Their energies and forces, of which VASP can warn, aren't used.", "search": "Each slab was relaxed by DFT from the built lattice, with no search for rebuilt forms, so a lower form may exist."}, "known_errors": ["This sort of step missed our check against measurements. Against 6 measured segregation enthalpies on Si(001) and Ge(001), r²SCAN+rVV10 was off by 0.29 eV on average (53% of their mean size), and too low in 4. On the same structures the error was 0.30 eV (53%) in HSE06-D3(BJ), 0.26 eV (47%) in rev-vdW-DF2, 0.28 eV (51%) in RPBE. Of 9 differences over 0.3 eV between those cases, r²SCAN+rVV10 had the right sign in 8, and was off by 0.39 eV (72%) on average. The references are all one laboratory's, from growth that may not have reached equilibrium, and no compound was checked. These checks, and any counts of repeated searches, are from calculations in our DFT code, another code. On our DFT code's structures for 81 cases, VASP's barriers and energies differed from that code's by a mean 0.016 eV in r²SCAN+rVV10 (1.4% of their mean size), by 0.009 eV or less in HSE06-D3(BJ) and RPBE (under 1%), and by 0.031 eV in rev-vdW-DF2 (3%). In the 38 quickest of 64 cases that were repeated whole, r²SCAN+rVV10's values differed by a median 0.013 eV (1%). But three of those searches ended with another path or site, and had values up to fourfold, or 1.5 eV, apart.", "In our DFT code, a finer k-mesh moved barriers and reaction energies by under 0.01 eV on average (under 1%), and by 0.17 eV at most.", "Segregation energies can depend more on the k-mesh than that average, where the dopant gives a carrier. A dopant can also give its carrier to the surface's own states, and its energy then needn't have levelled off by the deep reference's layer. Those tests were in our DFT code.", "Energies are electronic ones, extrapolated to no smearing, with no zero-point, thermal or entropy terms and no spin–orbit coupling. They hold for this slab and coverage, and the slab's size wasn't varied for this case."], "values": [{"quantity": "segregation energy to the top atomic layer", "definition": "The neutral slab's energy with the Pb atom there, less that with it in the ninth atomic layer, so it's negative where the shallower site is favoured. There is one Pb atom to 236 Å² of the face, so neither state is the dilute bulk's. In a covered site the Pb atom starts bonded to that site's H.", "eV": {"r²SCAN+rVV10": -0.14, "HSE06-D3(BJ)": -0.03, "rev-vdW-DF2": -0.2, "RPBE": -0.24}, "agreement": "The slab's 3 methods with dispersion agree on the sign, and span 0.17 eV, or 121% of r²SCAN+rVV10's value. RPBE, without dispersion, has the same sign as r²SCAN+rVV10."}, {"quantity": "segregation energy to the second atomic layer", "definition": "As for the value before, at this site.", "eV": {"r²SCAN+rVV10": -0.27, "HSE06-D3(BJ)": -0.19, "rev-vdW-DF2": -0.3, "RPBE": -0.31}, "agreement": "The slab's 3 methods with dispersion agree on the sign, and span 0.11 eV, or 41% of r²SCAN+rVV10's value. RPBE, without dispersion, has the same sign as r²SCAN+rVV10."}, {"quantity": "segregation energy to the third atomic layer (between the dimer rows)", "definition": "As for the value before, at this site.", "eV": {"r²SCAN+rVV10": -0.34, "HSE06-D3(BJ)": -0.3, "rev-vdW-DF2": -0.33, "RPBE": -0.35}, "agreement": "The slab's 3 methods with dispersion agree on the sign, and span 0.04 eV, or 12% of r²SCAN+rVV10's value. RPBE, without dispersion, has the same sign as r²SCAN+rVV10."}, {"quantity": "segregation energy to the third atomic layer (under a dimer row)", "definition": "As for the value before, at this site.", "eV": {"r²SCAN+rVV10": 0.07, "HSE06-D3(BJ)": 0.14, "rev-vdW-DF2": 0.04, "RPBE": 0.05}, "agreement": "The slab's 3 methods with dispersion agree on the sign, and span 0.10 eV. RPBE, without dispersion, has the same sign as r²SCAN+rVV10."}, {"quantity": "segregation energy to the fourth atomic layer (between the dimer rows)", "definition": "As for the value before, at this site.", "eV": {"r²SCAN+rVV10": -0.27, "HSE06-D3(BJ)": -0.23, "rev-vdW-DF2": -0.26, "RPBE": -0.28}, "agreement": "The slab's 3 methods with dispersion agree on the sign, and span 0.04 eV, or 15% of r²SCAN+rVV10's value. RPBE, without dispersion, has the same sign as r²SCAN+rVV10."}, {"quantity": "segregation energy to the fourth atomic layer (under a dimer row)", "definition": "As for the value before, at this site.", "eV": {"r²SCAN+rVV10": 0.2, "HSE06-D3(BJ)": 0.21, "rev-vdW-DF2": 0.18, "RPBE": 0.19}, "agreement": "The slab's 3 methods with dispersion agree on the sign, and span 0.03 eV, or 15% of r²SCAN+rVV10's value. RPBE, without dispersion, has the same sign as r²SCAN+rVV10."}, {"quantity": "segregation energy to the sixth atomic layer", "definition": "As for the value before, at this site.", "eV": {"r²SCAN+rVV10": -0.02, "HSE06-D3(BJ)": -0.02, "rev-vdW-DF2": -0.02, "RPBE": -0.02}, "agreement": "The slab's 3 methods with dispersion agree on the sign, and span 0.00 eV."}], "notes": ["HSE06-D3(BJ)'s exact exchange is on VASP's coarser grid (PRECFOCK = Fast). ", "Much of that should cancel here, but HSE06-D3(BJ)'s values are less sure."], "states": {"about": "All of these are r²SCAN+rVV10's, unless a key names another method. An atom's number is its place in the cell, and a bonded neighbour is any atom within about 1.3 times the sum of the covalent radii, which at a saddle can be a mere contact. A slab's gap and edges are those of the whole thin slab at its k-points, surface states and underside included, so they aren't the material's own. Those points omit Γ, so they can overstate even the slab's gap, and serve only to compare states. The dipole is the whole cell's, and is positive where its positive end is on top. Bader's charges are left out where their basins were doubtful, and on a slab with covalent bonds between like atoms, where their signs can mislead. Hirshfeld's are on another scale, and are usually several times smaller. ", "each": [{"state": "Pb in the top atomic layer", "formula": "PbSi₂₂₃H₄₈", "forms_relaxed_by_dft": 1, "bonded_neighbours_Å": {"Pb11": "H271 1.77, Si23 2.62, Si27 2.62, Si12 2.68"}, "hirshfeld_charges_e": {"Pb11": 0.15}, "gap_eV": {"r²SCAN+rVV10": 1.36, "HSE06-D3(BJ)": 1.77}, "band_edges_from_the_vacuum_eV": {"r²SCAN+rVV10": {"highest_filled": -5.02, "lowest_empty": -3.66}, "HSE06-D3(BJ)": {"highest_filled": -5.25, "lowest_empty": -3.48}}, "dipole_e_Å": 0.21, "positions_Å": "Pb11 8.38 7.69 24.80; Si12 11.05 7.69 24.56; Si23 7.77 5.65 23.26; Si27 7.77 9.72 23.26; H271 7.73 7.69 26.44"}, {"state": "Pb in the second atomic layer", "formula": "PbSi₂₂₃H₄₈", "forms_relaxed_by_dft": 1, "bonded_neighbours_Å": {"Pb23": "Si11 2.61, Si7 2.61, Si38 2.61, Si39 2.66"}, "hirshfeld_charges_e": {"Pb23": 0.08}, "gap_eV": {"r²SCAN+rVV10": 1.36, "HSE06-D3(BJ)": 1.77}, "band_edges_from_the_vacuum_eV": {"r²SCAN+rVV10": {"highest_filled": -5.0, "lowest_empty": -3.64}, "HSE06-D3(BJ)": {"highest_filled": -5.22, "lowest_empty": -3.45}}, "dipole_e_Å": 0.23, "positions_Å": "Si7 8.54 3.60 24.71; Si11 8.54 7.93 24.71; Pb23 7.65 5.77 23.55; Si38 5.58 5.77 21.97; Si39 9.64 5.77 21.79"}, {"state": "Pb in the third atomic layer (between the dimer rows)", "formula": "PbSi₂₂₃H₄₈", "forms_relaxed_by_dft": 1, "bonded_neighbours_Å": {"Pb38": "Si22 2.59, Si23 2.59, Si54 2.61, Si58 2.61"}, "hirshfeld_charges_e": {"Pb38": 0.08}, "gap_eV": {"r²SCAN+rVV10": 1.35, "HSE06-D3(BJ)": 1.77}, "band_edges_from_the_vacuum_eV": {"r²SCAN+rVV10": {"highest_filled": -5.0, "lowest_empty": -3.65}, "HSE06-D3(BJ)": {"highest_filled": -5.21, "lowest_empty": -3.45}}, "dipole_e_Å": 0.23, "positions_Å": "Si22 3.53 5.77 23.47; Si23 8.00 5.77 23.47; Pb38 5.76 5.77 22.15; Si54 5.76 3.70 20.56; Si58 5.76 7.83 20.56"}, {"state": "Pb in the third atomic layer (under a dimer row)", "formula": "PbSi₂₂₃H₄₈", "forms_relaxed_by_dft": 1, "bonded_neighbours_Å": {"Pb39": "Si59 2.56, Si55 2.56, Si24 2.61, Si23 2.61"}, "hirshfeld_charges_e": {"Pb39": 0.08}, "gap_eV": {"r²SCAN+rVV10": 1.35, "HSE06-D3(BJ)": 1.77}, "band_edges_from_the_vacuum_eV": {"r²SCAN+rVV10": {"highest_filled": -5.03, "lowest_empty": -3.68}, "HSE06-D3(BJ)": {"highest_filled": -5.27, "lowest_empty": -3.5}}, "dipole_e_Å": 0.19, "positions_Å": "Si23 7.64 5.77 23.53; Si24 11.57 5.77 23.53; Pb39 9.61 5.77 21.81; Si55 9.61 3.67 20.33; Si59 9.61 7.86 20.33"}, {"state": "Pb in the fourth atomic layer (between the dimer rows)", "formula": "PbSi₂₂₃H₄₈", "forms_relaxed_by_dft": 1, "bonded_neighbours_Å": {"Pb58": "Si74 2.60, Si75 2.60, Si42 2.60, Si38 2.60"}, "hirshfeld_charges_e": {"Pb58": 0.08}, "gap_eV": {"r²SCAN+rVV10": 1.35, "HSE06-D3(BJ)": 1.77}, "band_edges_from_the_vacuum_eV": {"r²SCAN+rVV10": {"highest_filled": -5.01, "lowest_empty": -3.65}, "HSE06-D3(BJ)": {"highest_filled": -5.23, "lowest_empty": -3.46}}, "dipole_e_Å": 0.22, "positions_Å": "Si38 5.77 5.58 22.22; Si42 5.77 9.79 22.22; Pb58 5.77 7.69 20.69; Si74 3.73 7.69 19.08; Si75 7.80 7.69 19.08"}, {"state": "Pb in the fourth atomic layer (under a dimer row)", "formula": "PbSi₂₂₃H₄₈", "forms_relaxed_by_dft": 1, "bonded_neighbours_Å": {"Pb59": "Si39 2.56, Si43 2.56, Si76 2.56, Si75 2.56"}, "hirshfeld_charges_e": {"Pb59": 0.07}, "gap_eV": {"r²SCAN+rVV10": 1.34, "HSE06-D3(BJ)": 1.76}, "band_edges_from_the_vacuum_eV": {"r²SCAN+rVV10": {"highest_filled": -5.01, "lowest_empty": -3.67}, "HSE06-D3(BJ)": {"highest_filled": -5.23, "lowest_empty": -3.47}}, "dipole_e_Å": 0.2, "positions_Å": "Si39 9.61 5.59 21.91; Si43 9.61 9.79 21.91; Pb59 9.61 7.69 20.45; Si75 7.45 7.69 19.08; Si76 11.77 7.69 19.08"}, {"state": "Pb in the sixth atomic layer", "formula": "PbSi₂₂₃H₄₈", "forms_relaxed_by_dft": 1, "bonded_neighbours_Å": {"Pb87": "Si102 2.56, Si75 2.57, Si71 2.57, Si103 2.58"}, "hirshfeld_charges_e": {"Pb87": 0.07}, "gap_eV": {"r²SCAN+rVV10": 1.35, "HSE06-D3(BJ)": 1.76}, "band_edges_from_the_vacuum_eV": {"r²SCAN+rVV10": {"highest_filled": -5.0, "lowest_empty": -3.66}, "HSE06-D3(BJ)": {"highest_filled": -5.23, "lowest_empty": -3.48}}, "dipole_e_Å": 0.21, "positions_Å": "Si71 7.63 3.67 19.33; Si75 7.63 7.86 19.33; Pb87 7.65 5.77 17.84; Si102 5.59 5.77 16.32; Si103 9.78 5.77 16.39"}, {"state": "Pb in the ninth atomic layer", "formula": "PbSi₂₂₃H₄₈", "forms_relaxed_by_dft": 1, "bonded_neighbours_Å": {"Pb139": "Si122 2.57, Si151 2.57, Si155 2.57, Si123 2.57"}, "hirshfeld_charges_e": {"Pb139": 0.07}, "gap_eV": {"r²SCAN+rVV10": 1.34, "HSE06-D3(BJ)": 1.75}, "band_edges_from_the_vacuum_eV": {"r²SCAN+rVV10": {"highest_filled": -5.0, "lowest_empty": -3.66}, "HSE06-D3(BJ)": {"highest_filled": -5.22, "lowest_empty": -3.48}}, "dipole_e_Å": 0.21, "positions_Å": "Si122 5.58 7.69 15.24; Si123 9.79 7.69 15.29; Pb139 7.70 7.69 13.79; Si151 7.69 5.60 12.29; Si155 7.69 9.78 12.29"}]}, "run_times": ["r²SCAN+rVV10 relaxation in VASP, with the learned potential PET-MAD choosing the steps, 8 runs (272 atoms): 2,556 to 4,726 s each on 32 vCPUs (AMD EPYC, Intel Xeon).", "r²SCAN+rVV10 single point in VASP, after a rough start in RPBE, 8 runs (272 atoms): 825 to 2,283 s each on 32 vCPUs (AMD EPYC, Intel Xeon).", "rev-vdW-DF2 single point in VASP, after a rough start in RPBE, 8 runs (272 atoms): 656 to 1,945 s each on 32 vCPUs (AMD EPYC).", "RPBE single point in VASP, after a rough start in RPBE, 8 runs (272 atoms): 431 to 982 s each on 32 vCPUs (AMD EPYC, Intel Xeon).", "HSE06-D3(BJ) single point in VASP, after a rough start in RPBE, 8 runs (272 atoms): 3,904 to 14,389 s each on 32 vCPUs (AMD EPYC, Intel Xeon)."]}